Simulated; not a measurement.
{"formula": "Mg3FeSi2O8", "space_group": "P2_1/c", "property": "orbital make-up of the electronic states", "method": {"name": "r²SCAN+U (U = 2.5 eV on Fe), with Löwdin's projections of the states", "program": "our DFT code", "known_error": "In our tests on eleven compounds of Cr to Ni, VASP's U, which acts on other orbitals than our DFT code's, gave the d states 1 to 9 points more of the valence edge, in one made the lowest empty state another band's, and moved the d states' centre up by up to 0.4 eV and the anion's p down by up to 0.6 in the five where those were compared, while another choice of orbitals often changes a share by 10 to 60% of itself."}, "notes": ["Our DFT code projects the states on free atoms' orbitals, made orthogonal by Löwdin's method, and our own script averages over energy, so counts and shares are approximate.", "A shell's centre is the mean energy of the middle 80% of its filled states, over all its element's atoms, and its marks are the means around their 10% and 90% points. Its count includes its share of the bonds, so a formally empty shell has one too.", "What a shell has below the lowest energy that is counted, as in the 2s bands of N, O and F, is left out, so its count can be short.", "Energies are from the valence-band top, and states are counted down to −12 eV. A shell may have gaps between its marks, so its centre is a mean and needn't be a level. Weight in a distant band can pull a mark far out, and the centre too.", "The U lowers the filled states of the shell that it acts on and raises the empty ones, so these figures depend on its size.", "The shares of the highest filled and the lowest empty state are means over any states that are degenerate with them. Those within 0.3 eV can differ, since a flatter band nearby can outweigh that state.", "The rest of the states lies in shells that aren't named, such as most elements' outer s, or in no orbital, as between the atoms. Most metals' empty p shells aren't projected on, so their neighbours' counts and shares take in part of that weight.", "The remaining notes are on the crystal's structure and ground state.", "In our tests on oxides, the gap in r²SCAN with a U missed measured ones by 0.5 eV on average, and was about as often too wide as too narrow.", "r²SCAN+U can choose the wrong magnetic order, or give one to a crystal that really has none."], "caution": "The crystal's structure or ground state is in some doubt; see the notes after the results.", "structure": {"cell": {"a": 4.791, "b": 10.253, "c": 7.624, "beta": 128.26}, "sites": [["Mg", "2a", 0, 0, 0], ["Mg", "4e", 0.2567, 0.2226, 0.7489], ["Fe", "2d", 0.5, 0, 0.5], ["Si", "4e", 0.182, 0.5962, 0.2536], ["O", "4e", 0.0409, 0.0515, 0.7522], ["O", "4e", 0.1747, 0.1682, 0.4608], ["O", "4e", 0.248, 0.6626, 0.4718], ["O", "4e", 0.479, 0.0947, 0.2462]], "relaxed_in": "r²SCAN+U (U = 2.5 eV on Fe)", "starting_structure": "a calculated one from the Materials Project"}, "values": {"filled_shells": {"Fe 3d": {"electrons_per_atom": 6.2, "centre_eV": -3.22, "lower_mark_eV": -6.0, "upper_mark_eV": -0.2}, "Si 3p": {"electrons_per_atom": 0.9, "centre_eV": -5.77, "lower_mark_eV": -6.9, "upper_mark_eV": -4.0}, "O 2p": {"electrons_per_atom": 5.3, "centre_eV": -4.18, "lower_mark_eV": -6.8, "upper_mark_eV": -2.3}}, "shares_within_0.3_eV_of_the_valence_band_top_percent": {"Fe 3d": 92, "O 2p": 6, "the rest": 2}, "shares_within_0.3_eV_of_the_conduction_band_bottom_percent": {"Fe 3d": 93, "O 2p": 4, "the rest": 3}, "shares_of_the_highest_filled_state_percent": {"Fe 3d": 91, "O 2p": 7, "the rest": 2}, "shares_of_the_lowest_empty_state_percent": {"Fe 3d": 86, "O 2p": 4, "Si 3p": 1, "the rest": 10}, "other_spins_edge_below_the_valence_band_top_eV": 0.76, "other_spins_edge_above_the_conduction_band_bottom_eV": 0.1, "top_and_bottom_have_opposite_spins": false}, "ground_state": {"method": "r²SCAN+U", "program": "our DFT code", "energy_above_hull_meV_per_atom": 2, "magnetic_order": "ferromagnetic", "kind_of_order_is_decided_in_this_method": false}, "notes_on_the_results": {"notes": ["The remaining notes are on the crystal's structure and ground state.", "The magnetic order is undecided, since the lowest states are too close to rank with confidence.", "The gap depends on the order: in r²SCAN+U and on the same k-points, another state, with opposed spins and no net moment, has a gap that is 0.08 eV wider.", "The electrons with a U may settle in several states, and this is the lowest that a search found in this cell."]}, "run_times": {"this_property": ["Our DFT code, r²SCAN+U single point with density of states (28 atoms, 90 k-points, 720-point k-mesh for the density of states, spin-polarised): 1.8 min on 16 vCPUs (AMD EPYC)."]}}